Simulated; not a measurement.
{"formula": "V2Ru", "space_group": "I4/mmm", "property": "Bader charges", "method": {"name": "r²SCAN, with Bader's analysis of the density", "program": "our DFT code", "known_error": "In our tests on over 100 crystals, our DFT code's and VASP's mean charges of an element differed by 0.01 e in the median, and by about 0.3 e at most, in perchlorates, where our DFT code's match a calculation with all the electrons."}, "notes": ["A Bader charge is not an oxidation state: in a salt it's usually smaller, and in an alloy it also counts how the atoms share the space.", "Our own script averages the atoms' charges, and gives any maximum of the density on a bond between two like atoms of a non-metal or metalloid to those atoms.", "Electrons between the atoms, as in an electride, count as an atom's unless the density has a maximum there."], "values": {"mean_charges_e": {"V": 0.63, "Ru": -1.25}, "mean_basin_volumes_Å3": {"V": 10.8, "Ru": 18.0}}, "structure": {"cell": {"a": 2.961, "c": 9.026}, "sites": [["V", "4e", 0, 0, 0.3311], ["Ru", "2a", 0, 0, 0]], "relaxed_in": "r²SCAN", "starting_structure": "a calculated one, made by putting other elements into a structure from the Materials Project or the Crystallography Open Database and relaxing it with the learned potential PET-OMat"}, "ground_state": {"method": "r²SCAN", "program": "our DFT code", "energy_above_hull_meV_per_atom": 0, "magnetic_order": "none"}, "run_times": {"this_property": ["Our DFT code, r²SCAN single point with Bader charges (3 atoms, 6,561 k-points): 17 s on 4 vCPUs (AMD EPYC)."]}}